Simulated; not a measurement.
{"title": "A matched pair for the selective deposition of HfO₂: Hf(OtBu)₄, with no inhibitor, on oxidised TiN and on HfO₂", "precursor": "Hf(OtBu)₄ [tetrakis(tert-butoxo)hafnium]", "series": ["Selective deposition: Hf(OtBu)₄ [tetrakis(tert-butoxo)hafnium], with no inhibitor, on two surfaces. The first is each member in turn, and the second is amorphous HfO₂ with 6.7 OH per nm²"], "method": "Plane-wave PAW DFT, on periodic slabs. Learned potentials quenched any glass and proposed the poses and paths, and r²SCAN+rVV10 refined the lowest, so it gives the structures, bond lengths and charges. The other functionals' energies are single points on those structures, with hybrids only where the slab has a gap. A lower pose or path may exist, and only a few sorts of first reaction were searched.", "known_errors": "Such calculations failed our test of whether they predict a measured selectivity. A kinetic rule, which we fixed beforehand, turned their energies into a call of growth on one surface, on the other, or with no selectivity. It was right for 22 of 50 published cases (44%), where always saying “no selectivity” is right for 25. Of the 25 selective cases it got 6 and had 3 backwards, and it called 9 of the other 25 selective. Where all the functionals agreed it was right for 19 of 38. On 24 further cases it got 11, as does that same guess. This tests the slabs, the energies and that rule together, and says nothing of any one energy's accuracy. The simpler comparisons of rates that are given here weren't tested themselves, and neither they nor the methods' agreement should be read as a forecast of whether or where a film grows. Each surface is one small, ideal patch, which is taken to stay as it is. A rate is that of the most reactive site that was found, however scarce, so a face with few such sites can seem as reactive as one with many. Steps, grain boundaries, dirt, later reactions, the precursor's decomposition in the gas and the growth of nuclei are left out, so a ratio of first steps' rates isn't a film's selectivity. This method's transition states missed our check against measurements: r²SCAN+rVV10 put 18 of 19, mostly of small molecules on silicon and metals, lower against the gas than experiments do, and was off by 0.38 eV on average (76% of their mean size, or 3.7 decades in a rate at 250 °C), and rev-vdW-DF2 by 0.30 eV (59%). A second check judged r²SCAN+rVV10's mean errors by pass marks that we fixed beforehand. Its measurements are mostly of small molecules, and its desorptions mostly of weakly bound ones, near 200 K. The 55 free-energy barriers to desorption from metals were 22% off, mostly too high, which passes, but is no better than guessing one value for all (rev-vdW-DF2 was 30% off, mostly too low, and misses). Without Au and Ag r²SCAN+rVV10's error is 32%, which would miss. The 31 on bare oxides and graphite were 18% off, which passes (rev-vdW-DF2 was 29% off, and misses). The 20 prefactors of desorption were 1.5 decades off, mostly too high, which only just passes, but is no better than guessing one value for all. The 16 free-energy barriers to a first reaction on metals were 26% off, mostly too low, which misses (rev-vdW-DF2 was 26% off, mostly too low, and misses). The 14 free-energy barriers to a layer's decomposition on metals were 51% off, mostly too high, which misses, and is no better than guessing one value for all (rev-vdW-DF2 was 50% off, and misses). The worst was four times too high, in a perfect layer that left its fragments no free site, and 3 more layers gave no value. The 10 chances that a precursor reacts at a collision were 4.2 decades off, too high in 8, which misses, and is no better than guessing one value for all (rev-vdW-DF2 was 4.0 decades off, too high in 8, and misses). About half of those references are our estimates from the dose that saturates a face, whereas the calculation is for its best site. The 12 chances that H₂ or CH₄ reacts at a collision with a metal were 1.6 decades off, too high in 12, which passes (rev-vdW-DF2 was 1.0 decades off, too high in 10, and passes). The 43 full layers' densities were 27% off, which misses. On metals the outcome was right for 42 of 43 molecules that react on heating, and 18 of 27 that leave whole, which misses. Another 5 of its slowest cases hadn't ended. No rate was checked for a precursor of Mo, Ru or Hf, on a native oxide, or for any precursor on a layer. Our oxidised TiN ends in a closed, ordered layer, in which each O is bonded to three Ti, with no terminal OH or open Ti. In r²SCAN+rVV10 at 250 °C, eight inhibitors reacted 3 to 26 decades more slowly on it than on our amorphous TiO₂, so a real, disordered oxide on TiN may be far more reactive.", "definitions": "Energies are electronic ones, in eV, with no zero-point term. A binding energy, a top and a reaction energy count from the surface and the molecule apart, and are negative where they lie lower. A reaction's top is its highest saddle, or what stands in for one, and its products may lie higher still. Its barrier is that top above the whole molecule's bound state, as it's given. No barrier was searched between that state and the gas or a path's start, so the desorption barrier is taken as the binding's size. A reaction's values are those of the site where its path was followed, and its product may lie lower at another. A table of the fastest reaction's rates takes each method's own fastest at each temperature. A star marks what is bound to the surface, and ·H a molecule or ligand that has taken up a hydrogen.", "rates": {"about": "Rates are by transition-state theory, from each named method's energies on r²SCAN+rVV10's structures, with a value for each temperature. The spread is the range of the methods' logarithms. rev-vdW-DF2 and optB88-vdW are close kin, so their agreement shows little. Gases are ideal, with their translation, rigid rotation, symmetry number and spin. Calculated vibrations are r²SCAN+rVV10's harmonic ones, of the whole molecule and of the surface's light atoms that it engages. A small imaginary one counts as real, and any under 50 cm⁻¹ is raised to that. Estimated vibrations come from a rule of ours, which turns a gas's rigid motions into soft vibrations and is fitted to calculated ones, so their prefactors are only typical ones. On 919 calculated states, most of them outside that fit, it misses the free energy's thermal part by 12% on average (about 13-fold in a rate at 280 °C), and by far more with bulky ligands, so it's shifted to match a like calculated state where there is one. Every site is taken to cover 0.2 nm², to match the calculated one, to ignore its neighbours and to trap each molecule that strikes it while it's empty. Desorption follows from that by detailed balance. “At once” marks a constant over kT/h, about 10¹³ s⁻¹, where this theory fails and no spread is given. A reaction's rate is how fast an unreacted site is converted for good, if that were its only reaction. A product can fall back until its by-product leaves, or until a further step uses it up, which is assumed to take a second. Only the time that a site spends unreacted is counted, so a rate can exceed that step's. The rate includes the wait for a molecule, so it can't exceed the collisions, and methods that all reach that limit may still differ on the barrier. Tunnelling, other conformers and a weakly bound molecule's free gliding are left out, so the spread isn't the whole error. These are single steps on an ideal face, and not rates of growth.", "celsius": [150, 250, 350], "pressures_Pa": {"precursor": 10}}, "surfaces": {"oxidised TiN": {"is": "TiN(111), with a full layer of O in the places of the next N, and H on one O in three", "note": "The full, ordered layer is an idealised ending.", "work_function_eV": {"r²SCAN+rVV10": 3.53}}, "HfO₂": {"is": "amorphous HfO₂ with 6.7 OH per nm²", "note": "This is one patch of 1.2 nm² of one glass, whose sites differ from each other and from other patches'.", "slab's_band_edges_from_the_vacuum_eV": {"r²SCAN+rVV10": {"highest_filled": -5.68, "lowest_empty": -1.39}, "HSE06-D3(BJ)": {"highest_filled": -6.37, "lowest_empty": -1.07}}}}, "precursor_on_the_clean_surfaces": {"oxidised TiN": {"cell": "1.62 nm², 196 atoms before the gas, 3×3 k-points and 540 eV", "doubts": ["Some of these results are doubtful; see the notes after them."], "whole_molecule": {"held_by": "1 bond between its Hf and the face's O and 3 hydrogen bonds between its O and the face's H", "shortest_distances_Å": {"its Hf to the face's O": 2.33, "its O to the face's H": 1.48}, "its_most_stretched_bond": "Hf–O, by 5%", "bader_charge_of_the_bound_molecule_e": 0.12, "binding_energy_eV": {"r²SCAN+rVV10": -1.73, "rev-vdW-DF2": -1.28, "optB88-vdW": -1.79, "spread": "0.51 eV (29%)"}, "vibrations": "calculated", "desorption": {"log10_prefactor_per_second_at_250_C": 26.2, "log10_rate_constant_per_second": {"r²SCAN+rVV10": [6.3, 10.1, 12.7], "rev-vdW-DF2": [11.6, "at once", "at once"], "optB88-vdW": [5.6, 9.5, 12.2], "spread": [6.0, null, null]}}}, "fastest_reaction_by_r²SCAN+rVV10_at_250_C": {"equation": "O–H* + Hf(OtBu)₄ → O–Hf(OtBu)₃* + tBuOH", "sort": "exchange of its OtBu with the face's O–H", "reaction_energy_with_the_by_product_in_the_gas_eV": {"r²SCAN+rVV10": -1.58, "rev-vdW-DF2": -1.35, "optB88-vdW": -1.71, "spread": "0.36 eV (23%)"}, "desorption_barrier_of_the_by_product_eV": {"r²SCAN+rVV10": 0.1, "rev-vdW-DF2": -0.13, "optB88-vdW": 0.03, "spread": "0.23 eV (230%)"}, "vibrations": "calculated", "notes_on_the_results": {"doubts": ["Its energy rises all the way to its products, with no transition state."]}}, "log10_rate_of_the_fastest_reaction_per_site_per_second": {"r²SCAN+rVV10": [4.1, 4.0, 3.7], "rev-vdW-DF2": [4.0, 2.2, 0.4], "optB88-vdW": [4.1, 4.0, 3.9], "spread": [0.1, 1.8, 3.5]}, "notes_on_the_results": {"doubts": ["The search for poses also met a reacted state (Hf(OtBu)₄ → HfC₁₆H₃₆O₄(H₂)*, with what it took from the face in brackets) at about -2.3 eV in r²SCAN+rVV10, below the bound molecule and every product on the surface that is given. No path to it is given, so the molecule may be held more firmly than these values and rates suggest."]}}, "HfO₂": {"cell": "2.39 nm², 210 atoms before the gas, 1×1 k-points and 540 eV", "whole_molecule": {"held_by": "2 bonds between its Hf and the face's O, 1 bond between its O and the face's Hf and 3 hydrogen bonds between its O and the face's H", "shortest_distances_Å": {"its Hf to the face's O": 2.16, "its O to the face's Hf": 2.27, "its O to the face's H": 1.61}, "its_most_stretched_bond": "Hf–O, by 17%", "bader_charge_of_the_bound_molecule_e": 0.02, "binding_energy_eV": {"r²SCAN+rVV10": -2.5, "rev-vdW-DF2": -1.85, "optB88-vdW": -2.44, "HSE06-D3(BJ)": -2.52, "ωB97M-V": -2.71, "spread": "0.86 eV (34%)"}, "vibrations": "calculated", "desorption": {"log10_prefactor_per_second_at_250_C": 25.4, "log10_rate_constant_per_second": {"r²SCAN+rVV10": [-3.1, 2.4, 6.1], "rev-vdW-DF2": [4.8, 8.7, 11.4], "optB88-vdW": [-2.4, 3.0, 6.5], "HSE06-D3(BJ)": [-3.2, 2.3, 6.0], "ωB97M-V": [-5.5, 0.4, 4.4], "spread": [10.3, 8.3, 7.0]}}}, "fastest_reaction_by_r²SCAN+rVV10_at_250_C": {"equation": "O–H* + Hf(OtBu)₄ → O–Hf(OtBu)₃* + tBuOH", "sort": "exchange of its OtBu with the face's O–H", "lengths_at_its_top_Å": {"O–H, parting": 1.21, "H–O, forming": 1.22, "Hf–O, forming": 2.18}, "barrier_eV": {"r²SCAN+rVV10": 0.43, "rev-vdW-DF2": 0.34, "optB88-vdW": 0.39, "HSE06-D3(BJ)": 0.38, "ωB97M-V": 0.58, "spread": "0.24 eV (56%)"}, "top_eV": {"r²SCAN+rVV10": -2.08, "rev-vdW-DF2": -1.5, "optB88-vdW": -2.05, "HSE06-D3(BJ)": -2.13, "ωB97M-V": -2.12, "spread": "0.63 eV (30%)"}, "reaction_energy_with_the_by_product_in_the_gas_eV": {"r²SCAN+rVV10": -1.41, "rev-vdW-DF2": -1.07, "optB88-vdW": -1.36, "HSE06-D3(BJ)": -1.52, "ωB97M-V": -1.38, "spread": "0.45 eV (32%)"}, "desorption_barrier_of_the_by_product_eV": {"r²SCAN+rVV10": 0.82, "rev-vdW-DF2": 0.6, "optB88-vdW": 0.87, "HSE06-D3(BJ)": 0.81, "ωB97M-V": 0.93, "spread": "0.33 eV (40%)"}, "vibrations": "calculated", "log10_prefactor_per_second_at_250_C": 13.3, "notes_on_the_results": {"doubts": ["A neighbouring proton served, and at the path's end its group hasn't got the reacting group's own in return."]}}, "log10_rate_of_the_fastest_reaction_per_site_per_second": {"r²SCAN+rVV10": [4.1, 4.0, 4.0], "rev-vdW-DF2": [4.1, 4.0, 3.7], "optB88-vdW": [4.1, 4.0, 4.0], "HSE06-D3(BJ)": [4.1, 4.0, 4.0], "ωB97M-V": [4.1, 4.0, 4.0], "spread": [0.0, 0.0, 0.3]}, "other_reactions": [{"equation": "Hf(OtBu)₄ → Hf(OtBu)₃* + OtBu*", "doubts": ["Its top is the highest structure on the lowest way through all that DFT's search calculated, and may be no true saddle.", "Some of these results are doubtful; see the notes after them."], "r²SCAN+rVV10": {"top_eV": -1.57, "reaction_energy_eV": -1.97}, "notes_on_the_results": {"doubts": ["At 250 °C its product mostly falls back.", "Its reaction energy is that of a lower form of the product, to which no way was calculated."]}}]}}, "comparison": {"about": "These are calculated steps on ideal slabs, and no forecast of whether or where a film grows, even where the methods agree. A rule that we built on such steps called 22 of 50 published cases of selective deposition rightly (44%), where always saying “no selectivity” gets 25. What follows comes from the same states as the rates above. The precursor's uptake is how often an empty site gains it for at least a second. Where the bound molecule stays that long, every collision is assumed to count, less any that a calculated saddle before that state turns back. Otherwise it's the collisions times the chance of its likeliest reaction that leaves its central atom there. It has a range where a product can fall back or carry that atom off, or where the whole molecule, if it ignored its neighbours, would fill most sites but leaves within a second, as the further step that uses that state up takes a second or no time. Where r²SCAN+rVV10 has a by-product leave within that second, its calculated exit is the further step, and gives no range.", "log10_of_the_precursor's_uptake_on_oxidised TiN_over_that_on_HfO₂": {"r²SCAN+rVV10": [0.0, 0.0, -0.3], "rev-vdW-DF2": [-0.1, -1.8, -3.3], "optB88-vdW": [0.0, 0.0, -0.1], "spread": [0.1, 1.8, 3.2]}, "at_250_C": "By r²SCAN+rVV10, on oxidised TiN the precursor is taken up by reacting (O–H* + Hf(OtBu)₄ → O–Hf(OtBu)₃* + tBuOH), at about 10^4 s⁻¹. On HfO₂ the precursor is taken up by reacting (O–H* + Hf(OtBu)₄ → O–Hf(OtBu)₃* + tBuOH), at about 10^4 s⁻¹. Its calculated uptake is within tenfold on the two by r²SCAN+rVV10 and optB88-vdW, but at least tenfold faster on HfO₂ by rev-vdW-DF2. It's over 1 s⁻¹ on both by all 3 methods."}, "run_times": {"about": "Measured hours of all the calculations that this pair draws on, most of which other records share. A card is a GPU.", "programs": ["dft", "dft", "PET-MAD-S 1.6.0", "dft-python", "simple-dftd3 1.7"], "r²SCAN+rVV10": {"core_hours": 3585.0}, "rev-vdW-DF2": {"core_hours": 150.48}, "optB88-vdW": {"core_hours": 115.68}, "HSE06-D3(BJ)": {"core_hours": 0.1, "card_hours": 0.17}, "ωB97M-V": {"core_hours": 0.22, "card_hours": 0.57}, "searches, and other runs": {"core_hours": 638.87, "card_hours": 0.14}}}